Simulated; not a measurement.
{"formula": "BaCuSF", "space_group": "P4/nmm", "property": "the gap in a hybrid whose share of exact exchange follows the crystal's screening", "method": {"name": "a dielectric-dependent hybrid, starting from the crystal as relaxed in r²SCAN", "program": "dft", "run_in": "DD-r²SCANH with spin–orbit coupling", "in_general": "DD-r²SCANH is r²SCAN with a share 1/ε∞ of exact exchange at every range. Elements beyond Ni bring spin–orbit coupling, except beside some lanthanides. Zero-point motion, narrowing wide gaps by up to 1 eV, is omitted. Allowing for both, over 39 solids (Riemelmoser et al., 2026, Nat. Commun. 17, 8323) its mean error was 0.1 eV for gaps under 4.5 eV and 0.4 above. HSE06 rivals it only below 2 eV. The DFT code gives the permittivity and the levels, and our own scripts find the band edges among them.", "caveats": ["This hybrid has no fitted number, but its authors chose r²SCAN as its base by agreement with measured band gaps, and this crystal may have been among those compared."]}, "notes": ["The DFT code calculated the crystal as relaxed in r²SCAN, with no atom moved, in the dielectric-dependent hybrid DD-r²SCANH, which here is r²SCAN with 19.8% exact exchange at every range."], "values": {"band_gap_by_DD-r²SCANH_in_eV": 3.3, "excess_of_the_least_direct_gap_over_the_band_gap_by_DD-r²SCANH_in_eV": 0, "electronic_permittivity_by_r²SCAN": 5.06}, "structure": {"origin_choice": 2, "cell": {"a": 4.092, "c": 9.071}, "sites": [["Ba", "2c", 0.25, 0.25, 0.3209], ["Cu", "2a", 0.75, 0.25, 0], ["S", "2c", 0.25, 0.25, 0.8568], ["F", "2b", 0.75, 0.25, 0.5]], "relaxed_in": "r²SCAN", "starting_structure": "a calculated one from the Materials Project"}, "notes_on_the_results": {"notes": ["That share is the inverse of the electronic permittivity, which by perturbation theory in r²SCAN is 5.06, the mean of the principal values 4.08, 5.56 and 5.56.", "Band gap in DD-r²SCANH, with spin–orbit coupling: 3.30 eV, direct, at Γ. Without the coupling the band gap is the same."]}, "run_times": {"this_calculation": ["r²SCAN DFPT permittivity and Born charges with their ground state (8 atoms, 100 k-points, further k-points of its own for the field's response): 39 s on 4 vCPUs (AMD EPYC).", "r²SCAN-based global hybrid single point (8 atoms, 64 k-points): 17 s on 16 vCPUs (AMD EPYC).", "r²SCAN+SOC single point with band energies (8 atoms, 75 k-points, with a search for the band edges over many further k-points): 8 s on 16 vCPUs (Intel Xeon).", "r²SCAN-based global hybrid+SOC single point (8 atoms, 64 k-points): 1.9 min on 16 vCPUs (AMD EPYC).", "Together these used 39 vCPU-minutes."]}}